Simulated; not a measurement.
{"formula": "Y2Cu(SO4)2(TeO3)2", "space_group": "P-1", "property": "lattice thermal conductivity", "of": {"temperature_K": 300}, "method": {"name": "the phonons' Boltzmann equation with three-phonon, four-phonon and isotope scattering but none by spins, and wave-like tunnelling between branches, on forces from r²SCAN", "program": "The DFT code, phono3py 4.13 and FourPhonon 1.3, with our own scripts for the force constants", "known_error": "In our test of r²SCAN near 300 K on 44 crystals that are bonded in three dimensions, it lay typically 13% above single crystals' measured values and 50% above polycrystals', and one in ten was off by a factor of 2. None of those was a metal or a magnet, or held hydrogen."}, "notes": ["The conductivity is a mean over directions, for the perfect lattice as it is at 0 K, whether or not that survives to this temperature.", "The force constants were fitted to the forces in 70 randomly displaced supercells, with Born charges found by perturbation theory with PBEsol+U, on the crystal as relaxed in that, with a U of 7 eV on Cu.", "The forces are those of the antiferromagnetic state that was calculated, at 0 K. Heat that the spins carry is left out, and so is their scattering of phonons. That scattering would lower the lattice's part, above all where the spins are disordered. In our test at 300 K, MnF₂, MnO and MnTe, and NiO and Fe₂O₃ with a U, came out at 0.7 to 1.4 times their measured conductivities, but Cr₂O₃ at 3.4 times.", "The strongest bonds set the cubic forces' share, which says little of a loosely held atom.", "The carriers' medians are weighted by the heat that each mode carries, and that of the free path needn't be the product of the other two. These medians follow whichever modes still carry the heat, so more scattering can raise them.", "Branches are counted from the lowest at each wavevector.", "The phonons' mesh has 315 wavevectors, and a listed mode's share of the heat is that of all its equivalent wavevectors together. The modes nearest Γ also stand for the longer waves that the mesh misses, so their shares, and those of the lowest frequencies, depend on the mesh. The four-phonon rates are sampled at random, so the lifetime and share of a mode that is scattered mostly that way can be far off.", "Tunnelling between branches is in the conductivity, and is left out of the shares of the heat and of the medians.", "The grains' walls are taken to scatter every phonon. The values by axis within one grain have the bulk crystal's tunnelling.", "An element's sites are numbered in the order in which the structure lists them.", "The heat capacity and the diffusivity too are the vibrations' alone.", "Wavevectors q are in the reciprocal axes of the conventional cell.", "The values leave out spin–orbit coupling.", "The remaining notes are on the crystal's structure and ground state.", "r²SCAN can choose the wrong magnetic order, or give one to a crystal that really has none."], "caution": "The crystal's structure or ground state is in some doubt; see the notes after the results.", "values": {"conductivity_W_per_m_K": 2.4, "conductivity_by_axis_W_per_m_K": {"a": 2.8, "b": 1.9, "c": 2.1}, "principal_conductivities_W_per_m_K": [1.6, 2.5, 2.9], "isotopically_pure_conductivity_W_per_m_K": 2.4, "conductivity_in_100_nm_grains_W_per_m_K": 1.9, "conductivity_by_axis_within_one_100_nm_grain_W_per_m_K": {"a": 2.3, "b": 1.5, "c": 1.7}, "frequency_below_which_heat_is_carried_in_100_nm_grains_cm-1": {"50%": 58, "90%": 261}, "percent_of_heat_by_the_lowest_three_branches_in_100_nm_grains": 66, "lattice_thermal_diffusivity_mm2_per_s": 1.1, "isochoric_heat_capacity_MJ_per_m3_K": 2.2, "heat_carriers": {"median_free_path_nm": 18, "median_speed_km_per_s": 2.5, "median_lifetime_ps": 6.1, "percent_of_heat_capacity_that_carries_half_the_heat": 0.95}, "frequency_below_which_heat_is_carried_cm-1": {"50%": 51, "90%": 215}, "percent_of_heat_by_frequency_cm-1": {"0 to 50": 48, "50 to 100": 29, "100 to 150": 7, "150 to 200": 4, "200 to 250": 2, "250 to 300": 2, "300 to 350": 1, "350 to 400": 1, "over 400": 5}, "percent_of_heat_by_branch": {"1": 26, "2": 29, "3": 18, "4": 2, "5": 1, "6": 1, "7 to 63": 22}, "modes_that_carry_the_most_heat": [{"branch": 3, "at": "q = (1/9, 0, 0)", "equivalent_wavevectors": 2, "frequency_cm-1": 37, "speed_km_per_s": 4.7, "lifetime_ps": 14, "percent_of_heat": 2.6}, {"branch": 2, "at": "q = (1/9, 0, 0)", "equivalent_wavevectors": 2, "frequency_cm-1": 23, "speed_km_per_s": 3.3, "lifetime_ps": 23, "percent_of_heat": 2.0}, {"branch": 2, "at": "q = (0, 1/7, 0)", "equivalent_wavevectors": 2, "frequency_cm-1": 20, "speed_km_per_s": 2.9, "lifetime_ps": 34, "percent_of_heat": 2.0}, {"branch": 3, "at": "q = (0, 0, 1/5)", "equivalent_wavevectors": 2, "frequency_cm-1": 41, "speed_km_per_s": 4.0, "lifetime_ps": 14, "percent_of_heat": 2.0}, {"branch": 3, "at": "q = (0, 1/7, 0)", "equivalent_wavevectors": 2, "frequency_cm-1": 33, "speed_km_per_s": 4.7, "lifetime_ps": 12, "percent_of_heat": 1.9}, {"branch": 3, "at": "q = (0, 1/7, 1/5)", "equivalent_wavevectors": 2, "frequency_cm-1": 41, "speed_km_per_s": 4.5, "lifetime_ps": 9.4, "percent_of_heat": 1.7}, {"branch": 2, "at": "q = (1/9, 0, 1/5)", "equivalent_wavevectors": 2, "frequency_cm-1": 29, "speed_km_per_s": 3.2, "lifetime_ps": 20, "percent_of_heat": 1.7}, {"branch": 1, "at": "q = (1/9, 1/7, 1/5)", "equivalent_wavevectors": 2, "frequency_cm-1": 25, "speed_km_per_s": 2.9, "lifetime_ps": 23, "percent_of_heat": 1.7}], "heat_capacity_weighted_anharmonic_linewidth_percent_of_frequency": 2.4, "cubic_forces_at_classical_thermal_displacements_percent_of_harmonic": 14, "four_phonon_percent_of_heat_carrying_phonons_scattering": 16, "tunnelling_percent_of_conductivity": 14}, "structure": {"cell": {"a": 5.162, "b": 7.847, "c": 8.132, "alpha": 62.34, "beta": 74.11, "gamma": 85.26}, "sites": [["Y", "2i", 0.0673, 0.2505, 0.5206], ["Cu", "1a", 0, 0, 0], ["Te", "2i", 0.4925, 0.7279, 0.1528], ["S", "2i", 0.2568, 0.7461, 0.7507], ["O", "2i", 0.1477, 0.5842, 0.7391], ["O", "2i", 0.1415, 0.7436, 0.937], ["O", "2i", 0.1773, 0.9212, 0.5935], ["O", "2i", 0.2528, 0.928, 0.1562], ["O", "2i", 0.2542, 0.56, 0.3885], ["O", "2i", 0.2705, 0.1864, 0.7568], ["O", "2i", 0.4473, 0.2606, 0.2861]], "relaxed_in": "r²SCAN", "starting_structure": "a measured one from the Crystallography Open Database"}, "ground_state": {"method": "r²SCAN", "program": "dft", "energy_above_hull_meV_per_atom": 0, "magnetic_order": "antiferromagnetic"}, "notes_on_the_results": {"notes": ["The direction of the lowest principal value lies 24° from b.", "The conductivity would be 21% higher without four-phonon scattering, and unchanged in the relaxation-time approximation.", "Our own correction for the longest sound waves, which phono3py's mesh samples poorly, gives 13% of the conductivity.", "Tunnelling isn't calculated again for the mean values without four-phonon scattering, with one isotope of each element and in grains, but is held at 0.32 W/(m K).", "By the fitted force constants, the lowest optical mode at Γ is 81 cm⁻¹, with 63% of its kinetic energy on O (28% on O1 and 17% on O7), 16% on Te and 15% on Y; and the lowest mode of the waves that double the cell, at q = (0, 1/2, 1/2), is 37 cm⁻¹, with 51% of its kinetic energy on Te, 22% on O, 14% on Y and 11% on Cu. Under 40 cm⁻¹ the fit can be off by tens of cm⁻¹, and can hide a weak instability.", "A separate calculation of its harmonic spectrum, by frozen waves, found no imaginary mode at its own wavevectors.", "The remaining notes are on the crystal's structure and ground state.", "Without a U, the gap in r²SCAN of a compound with moments on an open d shell can be several times too narrow."]}, "run_times": {"this_property": ["Drawing of randomly displaced supercells: 5 s on 4 vCPUs (Intel Xeon).", "r²SCAN single point, 74 runs (spin-polarised): from 46 s (126 atoms, 4 k-points) to 6.7 min (210 atoms, 9 k-points) on 16 vCPUs (AMD EPYC), summing to 2.6 h.", "PBEsol+U single point, 3 runs (42 atoms, spin-polarised): from 14 s (18 k-points) to 51 s (80 k-points) on 16 vCPUs (AMD EPYC), summing to 79 s.", "PBEsol+U search for the lowest filling of the orbitals (42 atoms, 8 k-points, spin-polarised, light settings): 59 s on 4 vCPUs (AMD EPYC).", "PBEsol+U relaxation (42 atoms, 18 k-points, spin-polarised, 10 steps): 49 s on 16 vCPUs (AMD EPYC).", "PBEsol+U single point with band energies, 2 runs (42 atoms, 80 k-points, spin-polarised): 59 s (bands at 45 k-points) and 84 s (bands at 87 k-points) on 16 vCPUs (AMD EPYC).", "PBEsol+U DFPT permittivity and Born charges with their ground state (42 atoms, 32 k-points, 32-point k-mesh for the field's response in a reduced basis, spin-polarised): 9.6 min on 32 vCPUs (AMD EPYC).", "phono3py and FourPhonon, phonon Boltzmann transport with three-phonon scattering and randomly sampled four-phonon processes, after a fit of force constants to given forces (21 atoms, 315 three-phonon q-points): 20 min on 16 vCPUs (Intel Xeon).", "Together these used 52 vCPU-hours."]}}